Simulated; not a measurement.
{"formula": "Ru2O5", "space_group": "C2/c", "property": "magnetic ground state among collinear orders", "method": {"name": "r²SCAN", "program": "dft", "known_error": "On oxides and halides that come out as metals without a U in our tests, it told rightly whether a magnet has a net moment or is an antiferromagnet in 25 of 44, and gave moments to 32 of 38 that have no magnetic order. Its competing phases and elements may have used one too. Put on one zero, their energies agreed within 0.13 meV per atom in nine of ten, but about one magnetic run in fifty ended in another state."}, "notes": ["The moments are spins alone, and a site's is that within a sphere whose radius is about 0.4 of its atom's shortest bond. That holds only a third to three quarters of a 4d or 5d ion's spin.", "A label such as O2 counts that element's sites, in the structure's order.", "Without a U, r²SCAN can turn an insulating oxide or halide with moments into a metal.", "r²SCAN can give a metal moments that are too large, or that the real one lacks, and can choose the wrong order."], "caution": "Some of these results are doubtful; see the notes after them.", "structure": {"cell": {"a": 12.233, "b": 4.71, "c": 5.26, "beta": 102.38}, "sites": [["Ru", "8f", 0.1407, 0.2443, 0.2817], ["O", "4e", 0, 0.413, 0.25], ["O", "8f", 0.1019, 0.0674, 0.9633], ["O", "8f", 0.201, 0.4179, 0.6335]], "relaxed_in": "r²SCAN", "starting_structure": "a calculated one from the Alexandria database"}, "values": {"magnetic_order": "antiferromagnetic", "kind_of_order_is_decided_in_this_method": true, "net_moment_μB_per_formula_unit": 0.0, "site_moments_μB": {"Ru": [0.96, -0.96], "O2": [0.07, -0.07]}, "list_of_orders": [{"order": "the ground state's order (spins opposed in none of the Ru–Ru pairs at 3.15 Å, all at 3.37 Å, all at 3.48 Å and none at 4.67 Å)", "energy_meV_per_magnetic_atom": -98}, {"order": "spins opposed in all of the Ru–Ru pairs at 3.15 Å, all at 3.37 Å, all at 3.48 Å and none at 4.67 Å", "energy_meV_per_magnetic_atom": -94}, {"order": "spins opposed in none of the Ru–Ru pairs at 3.15 Å, none at 3.37 Å, all at 3.48 Å and 1/3 at 4.67 Å", "energy_meV_per_magnetic_atom": -41}, {"order": "spins opposed in all of the Ru–Ru pairs at 3.15 Å, none at 3.37 Å, all at 3.48 Å and 1/3 at 4.67 Å", "energy_meV_per_magnetic_atom": -26}, {"order": "no moments", "energy_meV_per_magnetic_atom": 0}]}, "ground_state": {"method": "r²SCAN", "program": "dft", "energy_above_hull_meV_per_atom": 0}, "notes_on_the_results": {"notes": ["By their coarse meshes of k-points, the list's energies can be several meV off.", "Spins are parallel out to 3.13 Å, and opposed in all of the Ru–Ru pairs at 3.39 Å and in all at 3.49 Å. The spins form (110) layers 0.9 to 1.2 Å apart, two up and two down. The pairs that O bridges at over 140° are Ru–O–Ru at 3.49 Å (141°), all opposed.", "This is the lowest state found from 11 collinear starts. The list's distances and energies, per Ru, are from rougher runs with fewer k-points, on the structure relaxed from parallel spins. With the two compared states relaxed and with the full k-points, this state lies 105 meV per Ru below the state without moments. The list leaves out further states, from −8.4 up.", "The ground state leaves out spin–orbit coupling, which is strong on Ru, and can change or remove the moments, and with them the order and any gap."]}}